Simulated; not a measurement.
{"formula": "Bi2Te2Se", "space_group": "R-3m", "property": "point defect", "of": {"defect": "Pb on Bi's site"}, "method": {"name": "r²SCAN+rVV10 supercell at one k-point, searched from several starting structures in PBEsol, corrected for its size, and set against HSE06's band edges", "program": "VASP 6.6.1, with our DFT code for the band edges and the permittivity, and pydefect 0.10.1 for the correction", "known_error": "Twenty-four acceptors' levels were 0.26 eV from measured ones on average, and mostly too deep; formation energies were 0.5 eV off for Schottky and Frenkel pairs, nearly all in halides, and a like calculation of neutral oxygen vacancies was 0.8 eV off."}, "notes": ["Charges from +1 to −1 were calculated, in a supercell of 50 atoms whose images lie 11.4 Å apart. There, at one mean-value k-point, away from Γ, VASP relaxed six defect structures with PBEsol, and then, with r²SCAN+rVV10, the best at each charge that the defect held. A relaxation stops, often at its first step in the second functional, once it is predicted to gain under 4 meV more in the first or 8 meV in the second, and that gain is counted. One that runs out of steps may have up to 50 meV left. The size correction (after Kumagai and Oba) uses a static permittivity of 18 to 83 by axis.", "Spin–orbit coupling is left out, and could move a level in the 6p shell of Pb by half an eV or more, though hardly one in its 6s shell.", "Only the nearest neighbours are listed, so longer bonds may be left out.", "The remaining notes are on the crystal's structure and ground state.", "The ground state's two gaps alone don't show whether spin–orbit coupling has inverted the bands.", "Without spin–orbit coupling, the gap in r²SCAN+rVV10 of a compound of Pb, Bi or Po can be far wider than the real one, as it is in PbTe and Bi₂Te₃.", "With spin–orbit coupling a gap in r²SCAN+rVV10 is usually too narrow, unless the bands are inverted, so it needn't be nearer the real one than the gap without."], "caution": "Some of these results are doubtful; see the notes after them.", "structure": {"cell": {"a": 4.303, "c": 30.935}, "sites": [["Bi", "6c", 0, 0, 0.3931], ["Te", "6c", 0, 0, 0.2168], ["Se", "3a", 0, 0, 0]], "relaxed_in": "r²SCAN+rVV10", "starting_structure": "a calculated one from the Materials Project"}, "values": {"host_band_gap_eV": 0.71, "stable_charges": [0, -1], "transition_levels": [{"charges": "0/-1", "above_valence_band_eV": 0.0, "below_conduction_band_eV": 0.7, "kind": "shallow acceptor"}], "formation_energy_with_fermi_level_at_valence_band_top_eV": {"0": 0.55, "-1": 0.55}, "formation_energy_with_fermi_level_in_mid_gap_eV": 0.2, "growth_for_these_energies": {"favours_the_defect": "most", "chemical_potentials_from_elements_at_0_K_eV": {"Pb": -0.98, "Bi": -0.68}, "in_equilibrium_with": ["elemental Te", "solid PbBi₂Te₄ from the Materials Project", "solid Pb₃Bi₂Te₂Se₄ (structure by analogy)"]}}, "ground_state": {"method": "r²SCAN+rVV10", "program": "our DFT code", "energy_above_hull_meV_per_atom": 0, "magnetic_order": "none"}, "notes_on_the_results": {"notes": ["Aligned by the mean electrostatic potential, HSE06's valence-band top lies 0.15 eV below r²SCAN+rVV10's, and its conduction-band bottom 0.04 eV above r²SCAN+rVV10's, whose gap is 0.51 eV with the supercell's settings. These values leave out spin–orbit coupling, which narrows the ground state's gap by 0.31 eV. Unless it is said below, a deep level stays put while those edges move, so its depth changes by that edge's shift.", "The level (0/−1) is shallow: no deeper state of its hole was found by a search that began in PBEsol, and a hydrogen-like model with a calculated band mass of 0.25 free-electron masses binds it by under 0.01 eV.", "At a charge of −1, it has 3 Te at 3.12 Å and 3 Se at 3.15 Å, where Bi had 3 Te at 3.04 Å and 3 Se at 3.10 Å.", "With the Fermi level at the valence-band top, the formation energy is 0.77 eV at a charge of +1. By these runs that charge is never stable, and in a larger cell the defect may not keep it.", "With the Fermi level less than 0.15 eV below the conduction-band bottom its energy is below zero, so it would form until it had pushed the Fermi level back."]}, "run_times": {"this_property": ["Our DFT code, r²SCAN single point, 2 runs (5 atoms): 3 s (64 k-points) and 4 s (338 k-points) on 4 vCPUs (AMD EPYC).", "Our DFT code, r²SCAN single point with band energies, 3 runs (5 atoms): from 6 s (147 k-points, bands at 3 k-points) to 7 s (147 k-points, bands at 88 k-points) on 4 vCPUs (AMD EPYC), summing to 19 s.", "Our DFT code, HSE06 single point with band energies (5 atoms, 100 k-points, bands at 4 k-points): 6.5 min on 16 vCPUs (AMD EPYC).", "Our DFT code, r²SCAN DFPT Γ-point phonons, permittivity and Born charges with their ground state (5 atoms, 338 k-points, further k-points of its own for the field's response): 79 s on 16 vCPUs (AMD EPYC).", "pydefect, finite-size charge corrections, 6 runs: 2 to 3 s each on 4 vCPUs (AMD EPYC), summing to 15 s.", "Its runs, timed or not, include those on the perfect crystal, and any on an element, but not those behind its hull of competing phases."]}}